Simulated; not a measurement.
{"formula": "LiAc2WO6", "space_group": "P2_1/c", "property": "magnetic ground state among collinear orders", "method": {"name": "r²SCAN+U (U = 3 eV on W)", "program": "dft", "known_error": "On oxides and halides with a U in our tests, it told rightly whether a magnet has a net moment or is an antiferromagnet in 158 of 184, missed measured ordered moments by 0.3 μB on average, and gave an order to 10 of 11 that really have none."}, "notes": ["The moments are spins alone, and a site's is that within a sphere whose radius is about 0.4 of its atom's shortest bond. That holds only a third to three quarters of a 4d or 5d ion's spin.", "The values with spin–orbit coupling rest on a further run, with no atom moved and the spins started along c. All the others leave it out.", "The gap in r²SCAN+U may be too narrow, but a U on Mo or W can also open a gap in a crystal that is really a metal.", "The magnetic orders were compared without spin–orbit coupling, which is strong on W, and can change which is lowest.", "A U can give moments to a compound with one d electron that really has none, as it does the metal SrVO₃, and VO₂, whose ions really pair."], "caution": "Some of these results are doubtful; see the notes after them.", "values": {"magnetic_order": "antiferromagnetic", "kind_of_order_is_decided_in_this_method": true, "net_moment_μB_per_formula_unit": 0.0, "site_moments_μB": {"W": [0.43, -0.43]}, "with_spin_orbit": {"sizes_of_spin_moments_μB": {"W": 0.42}}, "without_it_on_the_same_k_points": {"sizes_of_spin_moments_μB": {"W": 0.43}}, "list_of_orders": [{"order": "the ground state's order (spins opposed in none of the W–W pairs at 5.66 Å, all at 5.72 Å and none at 5.77 Å)", "energy_meV_per_magnetic_atom": -1.1}, {"order": "spins opposed in none of the W–W pairs at 5.66 Å, half at 5.72 Å and none at 5.77 Å", "energy_meV_per_magnetic_atom": -0.7}, {"order": "spins opposed in none of the W–W pairs at 5.66 Å, half at 5.72 Å and all at 5.77 Å", "energy_meV_per_magnetic_atom": -0.2}, {"order": "parallel spins", "energy_meV_per_magnetic_atom": 0}, {"order": "spins opposed in all of the W–W pairs at 5.66 Å, half at 5.72 Å and none at 5.77 Å", "energy_meV_per_magnetic_atom": 0.0}]}, "structure": {"cell": {"a": 5.773, "b": 5.661, "c": 9.935, "beta": 125.59}, "sites": [["Li", "2a", 0, 0, 0], ["Ac", "4e", 0.2454, 0.0345, 0.7491], ["W", "2d", 0.5, 0, 0.5], ["O", "4e", 0.1932, 0.2045, 0.467], ["O", "4e", 0.2517, 0.7287, 0.4594], ["O", "4e", 0.3298, 0.001, 0.2601]], "relaxed_in": "r²SCAN+U (U = 3 eV on W)", "starting_structure": "a calculated one from the Alexandria database"}, "ground_state": {"method": "r²SCAN+U", "program": "dft", "energy_above_hull_meV_per_atom": 0}, "notes_on_the_results": {"notes": ["By their coarse meshes of k-points, the list's energies can be several meV off.", "The lowest calculated mixture of competing phases rests on the fitted energy of W, with which that metal's compounds are usually off by 0.1 eV for each of its atoms, and seldom by over 0.3. Alloys and other metal-rich compounds of W are left out in r²SCAN+U, and one of them might lower the mixture.", "Spins are parallel out to 5.66 Å, and opposed in all of the W–W pairs at 5.72 Å and in none at 5.77 Å. The spins form alternating (001) layers, 4.0 Å apart.", "This is the lowest state found from nine collinear starts. The list's distances and energies, per W, are from rougher runs with fewer k-points, on the structure relaxed from parallel spins. With the full k-points, and relaxed only where that promised a gain, this state lies 1.1 meV per W below parallel spins. Relaxing this order promised next to no gain, so its structure is the one to which the parallel start relaxed. The list leaves out further states, from +0.6 up.", "The electrons with a U may settle in several states, and this is the lowest that a search found in this cell."]}}